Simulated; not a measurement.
{"title": "The residual resistivity of Ni2Al3 (D513) with Al on sites of Ni, 6.0 for each 100 of all its sites, which is 15% of its Ni sites", "composition, at.%": {"Al": 66.0, "Ni": 34.0}, "the perfect crystal": "Ni2Al3 (D513), P-3m1 (164)", "series": ["The residual resistivity of Ni2Al3 (D513) with Al on sites of Ni", "The residual resistivity of Ni2Al3 (D513) with defects, about 6 for each 100 of all the crystal's sites", "The residual resistivity of aluminides with Al on sites of the other element, about 6 for each 100 of all the crystal's sites"], "method": "The Kubo–Greenwood formula, summed by our own script on the levels and velocities of plane-wave PAW DFT in VASP 6.6.1, in r²SCAN, PBEsol and LDA, all on structures that PBEsol relaxed at 400 eV on 2×2×2 k-points. Each method has one self-consistent run on each cell, on 8 other inequivalent k-points, at 400 eV, with a Gaussian smearing of 0.1 eV and the PBE PAW datasets Al and Ni. These cells have no spin, since PBEsol, begun with parallel moments, had kept none over 0.15 μB by the end of its relaxation, though its iterations can lose weak ones. A periodic cell conducts perfectly by itself, so each one's conductivity, as a mean over directions, was summed with an added scattering rate η of 0.1 to 0.5 eV (a Lorentzian's half width), and fitted to 1/(ρ + aη) + cη. The result is the cells' mean ρ, and the extrapolation is our own. The atoms are at rest, so it leaves out phonons, as well as grain boundaries, surfaces, spin–orbit coupling and localisation beyond the cell.", "structures found by": "Three supercells of different shapes each had 120 Al and 80 Ni sites. In each, 12 random Ni atoms were replaced by Al. Each cell was shaken and relaxed on the learned potential PET-MAD, and PBEsol then relaxed its atoms and its cell. The disorder is frozen in, and wasn't annealed. We didn't calculate whether the crystal would hold so much, or would hold it in this form, so a real film may instead have other defects, clusters or a second phase.", "our tests": "We compared about 680 of our results with about 3 defects for each 100 sites, in PBEsol, with the dilute limit by another method and program, which they needn't match exactly. In hosts with ample carriers, about 530 defects with no spin gave a median of 0.99 times that limit, with four fifths between 0.78 and 1.22 times, and all between 0.3 and 2.5. Another 70 weak scatterers, whose limit is under 5 µΩ·cm, gave 0.8 to 2.3 times, and 34 that were run with spin 0.2 to 1.9. In semimetals and other hosts with few carriers, 46 gave 0.1 to 3.3 times. That leaves out the cases that we call unresolved and ten whose guests lay in another place, and no larger amount was compared. The functionals share these errors, so their spread is no bound on them.", "lab check": "This method narrowly passed its lab check on crystals. r²SCAN (or PBEsol, for three with moments) was off by a factor of 1.32 on average, where our limit for passing is 1.35, against the measured residual resistivities of 21 crystals with 2 to 26% of vacancies or solutes. It gave 0.6 to 1.3 times the measured value, but 3.5 times for one nitride whose perfect crystal is unstable. It put in the right order all ten pairs that differ only in amount, and whose measured values differ by over 20%. None had interstitials or exchanged atoms, and none was of NiAl, TiN, Ru, Mo, Rh or Ir.", "results": {"r²SCAN": {"the residual resistivity, in µΩ·cm": 36.1, "the same from each cell alone, µΩ·cm": [38.5, 36.5, 33.4], "the same from η of 0.2 to 0.6 eV, µΩ·cm": 42.6, "the same for the perfect crystal, which should give zero, µΩ·cm": 0.9, "states at the Fermi level, per eV and atom": 0.22, "the perfect crystal's states there": 0.25}, "PBEsol": {"the residual resistivity, in µΩ·cm": 33.5, "the same from each cell alone, µΩ·cm": [37.0, 33.0, 30.4], "the same from η of 0.2 to 0.6 eV, µΩ·cm": 39.1, "the same for the perfect crystal, which should give zero, µΩ·cm": 1.0, "states at the Fermi level, per eV and atom": 0.23, "the perfect crystal's states there": 0.28}, "LDA": {"the residual resistivity, in µΩ·cm": 33.0, "the same from each cell alone, µΩ·cm": [36.4, 32.4, 30.2], "the same from η of 0.2 to 0.6 eV, µΩ·cm": 38.5, "the same for the perfect crystal, which should give zero, µΩ·cm": 1.0, "states at the Fermi level, per eV and atom": 0.23, "the perfect crystal's states there": 0.28}}, "the methods' range, as % of their mean": 9, "the resistivity over the number of defects for each 100 of all the sites, µΩ·cm": {"r²SCAN": 6.0, "PBEsol": 5.6, "LDA": 5.5}, "each element's rough share of the states at the Fermi level within the atoms' spheres, in r²SCAN, %": {"Al": 21, "Ni": 79}, "the relaxed cells, in PBEsol": {"density, g/cm³": 4.47, "the perfect crystal's density, g/cm³": 4.89, "swelling over the perfect crystal with as many sites, % by volume (unsure by 0.5 points or more)": 4.3, "the largest principal strain of any cell against the perfect crystal, at equal volumes, % (unsure by up to 2 points)": 0.6, "rms move of the atoms from their sites, Å": 0.15, "shortest and typical distance from an atom of the first element to the nearest of the second, Å": {"Ni–Ni": [2.64, 2.73], "Ni–Al": [2.29, 2.38], "Al–Al": [2.48, 2.65]}}, "the first cell": {"vectors, Å": [[-6.065, 10.549, 4.895], [12.232, 7.076, 0.034], [-2.059, 3.502, -14.698]], "atoms, Å": [["Al", -2.05, 3.51, -14.67], ["Al", -2.03, 5.71, -11.68], ["Al", -0.01, 4.62, -13.02], ["Al", 10.2, 10.41, -9.86], ["Al", -2.05, 5.8, -6.51], ["Al", -0.03, 4.44, -7.98], ["Al", -2.08, 5.78, -9.1], ["Al", 10.19, 10.57, -4.83], ["Al", -2.05, 5.86, -1.71], ["Al", -0.08, 4.67, -3.18], ["Al", -2.02, 3.52, 0.02], ["Al", -4.22, 9.44, -11.69], ["Al", 0.02, 4.67, 1.6], ["Al", -2.05, 8.26, -10.54], ["Al", 7.98, 14.0, -9.95], ["Al", -4.11, 9.36, -6.54], ["Al", -1.99, 8.2, -7.94], ["Al", -4.12, 9.39, -9.12], ["Al", 8.16, 14.09, -4.85], ["Al", -4.07, 9.36, -1.7], ["Al", -2.16, 8.14, -3.19], ["Al", 8.17, 14.11, 0.08], ["Al", -4.08, 9.4, 3.19], ["Al", -2.05, 8.26, 1.73], ["Al", 5.99, 17.7, -9.86], ["Al", -6.15, 12.82, -6.63], ["Al", -4.08, 11.88, -8.04], ["Al", 6.12, 17.58, -4.86], ["Al", -0.01, 2.22, -6.58], ["Al", -4.14, 11.63, -3.22], ["Al", 6.15, 17.59, 0.07], ["Al", -0.01, 2.35, -1.73], ["Al", -4.11, 11.68, 1.73], ["Al", 1.89, 3.42, -4.73], ["Al", 1.97, 5.76, -1.76], ["Al", 4.02, 4.64, -3.03], ["Al", 2.03, 3.51, -0.08], ["Al", 0.02, 9.56, -11.62], ["Al", 1.85, 8.1, -13.05], ["Al", 2.16, 8.3, -10.54], ["Al", 0.05, 7.02, -9.86], ["Al", -0.1, 9.41, -6.64], ["Al", 2.01, 8.33, -7.95], ["Al", -0.06, 7.01, -4.85], ["Al", -0.23, 9.27, -1.84], ["Al", 1.91, 8.12, -3.23], ["Al", 1.97, 8.32, -0.7], ["Al", -0.12, 7.01, 0.13], ["Al", 0.01, 9.38, 3.19], ["Al", 2.09, 8.32, 1.83], ["Al", -1.93, 10.73, -9.73], ["Al", -2.04, 12.86, -6.64], ["Al", 0.02, 11.81, -8.07], ["Al", -2.06, 10.51, -4.91], ["Al", -2.21, 12.71, -1.83], ["Al", -0.11, 11.63, -3.25], ["Al", 0.06, 11.69, -0.7], ["Al", -2.12, 10.5, 0.15], ["Al", -2.05, 12.82, 3.16], ["Al", 0.03, 11.72, 1.87], ["Al", -4.07, 14.04, -9.82], ["Al", 2.0, 5.73, -11.66], ["Al", -1.96, 15.24, -8.07], ["Al", -4.08, 13.89, -5.06], ["Al", 1.81, 5.89, -6.57], ["Al", -1.77, 15.07, -3.23], ["Al", 2.12, 5.77, -9.08], ["Al", 4.05, 4.56, -5.6], ["Al", 0.04, 13.94, 4.74], ["Al", 4.37, 9.55, -11.45], ["Al", 6.31, 8.14, -12.9], ["Al", 6.19, 5.82, 0.77], ["Al", 4.32, 7.05, -9.73], ["Al", 4.18, 9.46, -6.74], ["Al", 6.21, 8.26, -8.05], ["Al", 3.96, 7.08, -5.24], ["Al", 4.22, 9.51, -1.62], ["Al", 6.32, 8.39, -3.02], ["Al", 4.05, 9.45, -4.17], ["Al", 4.09, 7.07, 0.01], ["Al", 2.06, 12.96, -11.48], ["Al", 4.08, 11.9, -12.91], ["Al", 2.05, 10.73, -9.64], ["Al", 2.07, 12.98, -6.73], ["Al", 4.11, 11.82, -8.04], ["Al", 1.93, 10.51, -5.31], ["Al", 2.21, 13.04, -1.61], ["Al", 4.3, 11.89, -3.04], ["Al", 2.05, 12.89, -4.19], ["Al", 2.21, 10.67, 0.42], ["Al", 2.13, 12.87, 3.23], ["Al", 4.23, 11.81, 1.79], ["Al", 0.03, 14.11, -9.78], ["Al", 0.06, 16.43, -6.61], ["Al", 2.07, 15.32, -8.06], ["Al", -0.08, 14.12, -5.16], ["Al", 6.2, 5.92, -6.74], ["Al", 2.18, 15.38, -3.1], ["Al", 0.16, 14.07, 0.34], ["Al", 6.15, 5.9, -1.73], ["Al", 2.28, 15.25, 1.85], ["Al", 6.12, 6.03, -4.22], ["Al", 8.29, 7.15, -5.0], ["Al", 8.29, 9.51, -1.66], ["Al", 10.19, 8.23, -3.14], ["Al", 8.28, 7.15, -0.11], ["Al", 6.09, 12.87, -11.48], ["Al", 8.1, 11.73, -12.95], ["Al", 6.15, 10.58, -9.7], ["Al", 6.16, 12.94, -6.57], ["Al", 8.02, 11.65, -7.98], ["Al", 6.23, 10.64, -5.01], ["Al", 6.25, 12.99, -1.64], ["Al", 8.16, 11.77, -3.14], ["Al", 6.17, 10.61, 0.03], ["Al", 6.16, 12.97, 3.23], ["Al", 8.12, 11.71, 1.76], ["Al", 4.09, 14.12, -9.81], ["Al", 4.07, 16.46, -6.58], ["Al", 5.96, 15.2, -8.0], ["Al", 4.2, 14.13, -5.01], ["Al", 4.21, 16.45, -1.67], ["Al", 6.14, 15.26, -3.14], ["Al", 4.16, 14.13, 0.06], ["Al", 4.2, 16.5, 3.22], ["Al", 6.15, 15.27, 1.77], ["Al", 2.06, 17.62, -9.83], ["Al", 8.17, 9.42, -11.47], ["Al", 4.06, 18.77, -8.06], ["Al", 2.11, 17.59, -4.9], ["Al", 8.25, 9.4, -6.58], ["Al", 4.12, 18.75, -3.15], ["Ni", 0.02, 2.35, 0.68], ["Ni", -0.02, 4.72, -10.42], ["Ni", -0.02, 4.67, -5.6], ["Ni", -2.05, 5.84, -4.15], ["Ni", 0.01, 4.7, -0.76], ["Ni", -2.06, 5.84, 0.69], ["Ni", -2.04, 8.19, -5.6], ["Ni", -4.08, 9.34, -4.16], ["Ni", -2.05, 8.2, -0.7], ["Ni", -4.08, 9.36, 0.75], ["Ni", -4.06, 11.61, -10.47], ["Ni", -6.09, 12.89, -9.08], ["Ni", -4.07, 11.64, -5.65], ["Ni", -6.08, 12.84, -4.19], ["Ni", -4.06, 11.69, -0.7], ["Ni", -0.06, 2.3, -4.16], ["Ni", -4.03, 11.72, 4.16], ["Ni", 2.14, 5.8, -4.21], ["Ni", 4.14, 4.75, -0.68], ["Ni", 2.03, 5.98, 0.65], ["Ni", -0.01, 9.31, -9.18], ["Ni", 1.98, 8.21, -5.61], ["Ni", -0.01, 9.36, -4.22], ["Ni", 0.1, 9.46, 0.6], ["Ni", 0.05, 11.77, -10.5], ["Ni", -2.02, 12.96, -9.05], ["Ni", 0.01, 11.78, -5.63], ["Ni", -2.02, 12.86, -4.22], ["Ni", -1.92, 12.93, 0.62], ["Ni", -2.04, 15.17, -10.49], ["Ni", 2.0, 5.86, -14.02], ["Ni", -2.14, 15.32, -5.58], ["Ni", 6.2, 8.25, -10.48], ["Ni", 3.99, 9.35, -9.11], ["Ni", 6.04, 8.21, -5.49], ["Ni", 6.14, 8.18, -0.62], ["Ni", 4.11, 9.37, 0.75], ["Ni", 4.1, 11.76, -10.48], ["Ni", 2.06, 12.99, -9.07], ["Ni", 4.01, 11.68, -5.47], ["Ni", 4.12, 11.78, -0.65], ["Ni", 2.12, 12.95, 0.8], ["Ni", 2.07, 15.27, -10.49], ["Ni", 0.03, 16.44, -9.05], ["Ni", 2.06, 15.16, -5.53], ["Ni", 0.13, 16.37, -4.18], ["Ni", 2.0, 15.33, -0.61], ["Ni", 2.0, 15.31, 4.28], ["Ni", 8.17, 9.42, -4.14], ["Ni", 10.25, 8.29, -0.68], ["Ni", 8.16, 9.41, 0.77], ["Ni", 8.26, 11.74, -10.43], ["Ni", 6.09, 12.9, -9.02], ["Ni", 8.2, 11.76, -5.59], ["Ni", 6.15, 12.93, -4.15], ["Ni", 8.19, 11.77, -0.67], ["Ni", 6.16, 12.94, 0.77], ["Ni", 6.15, 15.35, -10.44], ["Ni", 4.08, 16.44, -9.04], ["Ni", 6.17, 15.27, -5.59], ["Ni", 4.13, 16.42, -4.14], ["Ni", 6.16, 15.28, -0.66], ["Ni", 4.12, 16.45, 0.77], ["Ni", 4.04, 18.82, -10.48], ["Ni", 8.14, 9.41, -13.95], ["Ni", 4.11, 18.71, -5.6], ["Ni", 8.16, 9.39, -9.03], ["Ni", 10.24, 8.25, -5.58]]}, "run_times": ["relaxations with the learned potential PET-MAD, and not DFT, 4 runs (200 atoms): 23 to 62 s each on 4 vCPUs (AMD EPYC, Intel Xeon).", "PBEsol test for moments, in VASP, 4 runs (200 atoms): 790 to 1,248 s each on 32 vCPUs (AMD EPYC, Intel Xeon).", "PBEsol relaxation, in VASP, 5 runs (200 atoms): 1,099 to 3,185 s each on 32 vCPUs (AMD EPYC, Intel Xeon).", "r²SCAN single point with optical matrix elements, in VASP, 6 runs (200 atoms): 2,421 to 3,762 s each on 32 vCPUs (AMD EPYC, Intel Xeon).", "PBEsol single point with optical matrix elements, in VASP, 6 runs (200 atoms): 1,024 to 2,142 s each on 32 vCPUs (AMD EPYC, Intel Xeon).", "LDA single point with optical matrix elements, in VASP, 6 runs (200 atoms): 1,010 to 2,056 s each on 32 vCPUs (AMD EPYC, Intel Xeon)."]}